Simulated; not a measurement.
{"formula": "NaBa3Pu2O9", "space_group": "P1", "property": "Bader charges", "method": {"name": "r²SCAN+U (U = 1 eV on Pu), with Bader's analysis of the density", "program": "our DFT code", "known_error": "In our tests on over 100 crystals, our DFT code's and VASP's mean charges of an element differed by 0.01 e in the median, and by about 0.3 e at most, in perchlorates, where our DFT code's match a calculation with all the electrons."}, "notes": ["Sites are numbered by element in the order of the structure's list, and are given only where an element's atoms differ by 0.05 e or more.", "A Bader charge is not an oxidation state: in a salt it's usually smaller, and in an alloy it also counts how the atoms share the space.", "Our own script averages the atoms' charges, and gives any maximum of the density on a bond between two like atoms of a non-metal or metalloid to those atoms.", "The values leave out spin–orbit coupling.", "The remaining notes are on the crystal's structure and ground state.", "With spin–orbit coupling a gap in r²SCAN+U is usually too narrow, so it needn't be nearer the real one than the gap without.", "r²SCAN+U can choose the wrong magnetic order, or give one to a crystal that really has none.", "With a U, an order of the f orbitals can distort a crystal far more than it really does."], "caution": "The crystal's structure or ground state is in some doubt; see the notes after the results.", "structure": {"cell": {"a": 6.08, "b": 6.106, "c": 7.503, "alpha": 89.44, "beta": 89.91, "gamma": 60.43}, "sites": [["Na", "1a", 0, 0, 0], ["Ba", "1a", 0.0122, 0.9856, 0.4867], ["Ba", "1a", 0.3358, 0.3342, 0.8611], ["Ba", "1a", 0.6681, 0.666, 0.1495], ["Pu", "1a", 0.3411, 0.3272, 0.3381], ["Pu", "1a", 0.6711, 0.6591, 0.6661], ["O", "1a", 0.0252, 0.5206, 0.5271], ["O", "1a", 0.13, 0.2267, 0.1832], ["O", "1a", 0.2112, 0.6577, 0.1939], ["O", "1a", 0.3415, 0.7891, 0.8012], ["O", "1a", 0.4852, 0.9559, 0.4826], ["O", "1a", 0.5765, 0.4292, 0.5074], ["O", "1a", 0.6388, 0.1497, 0.1705], ["O", "1a", 0.7616, 0.8749, 0.8151], ["O", "1a", 0.8421, 0.3766, 0.8366]], "relaxed_in": "r²SCAN+U (U = 1 eV on Pu)", "starting_structure": "a calculated one from the Alexandria database"}, "values": {"mean_charges_e": {"Na": 0.87, "Ba": 1.6, "Pu": 2.56, "O": -1.2}, "charges_of_unlike_sites_e": {"Pu1": 2.51, "Pu2": 2.61, "O1": -1.22, "O2": -1.24, "O3": -1.26, "O4": -1.18, "O5": -1.2, "O6": -1.21, "O7": -1.23, "O8": -1.16, "O9": -1.12}, "mean_basin_volumes_Å3": {"Na": 7.7, "Ba": 24.2, "Pu": 14.0, "O": 14.9}}, "ground_state": {"method": "r²SCAN+U", "program": "our DFT code", "energy_above_hull_meV_per_atom": 41, "magnetic_order": "antiferromagnetic", "kind_of_order_is_decided_in_this_method": false}, "notes_on_the_results": {"notes": ["The remaining notes are on the crystal's structure and ground state.", "The crystal's relaxation began in space group P-3m1 with 15 atoms in the primitive cell, and didn't keep that symmetry.", "The ground state's moments on plutonium are the spins alone, without the orbital moments that spin–orbit coupling brings. The real moments on plutonium, and their order, may be quite different, or they may vanish.", "The magnetic order is undecided, since the lowest states are too close to rank with confidence."]}, "run_times": {"this_property": ["Our DFT code, r²SCAN+U single point with Bader charges (30 atoms, 84 k-points, spin-polarised): 2.5 min on 16 vCPUs (AMD EPYC)."]}}